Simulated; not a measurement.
{"formula": "Tl2CaPaTe4", "space_group": "P2/m", "property": "refractive index and optical absorption", "method": {"name": "r²SCAN+rVV10 by independent particles, moved to HSE06's gap, without excitons, local fields, phonons or spin–orbit coupling", "program": "dft", "known_error": "In our test on PbTe, whose gap spin–orbit coupling nearly closes, this method falsely made it a solar cell of 28% efficiency."}, "notes": ["Spin–orbit coupling, which is left out, splits a partly filled f shell, and may change the gap and this spectrum markedly.", "The onsets share the error of HSE06's gap. We have no test on such magnets, and in our tests on four magnetic dioxides of actinides HSE06 missed the measured gap by 0.3 eV on average.", "The remaining notes are on the crystal's structure and ground state.", "Few compounds of Pa have been made, so a missing competing phase is likelier than usual.", "A partly filled 5f shell has several states in r²SCAN, and a calculation can end in one that is up to 0.1 eV per atom above the lowest, with another gap and another ranking of the magnetic orders.", "With spin–orbit coupling a gap in r²SCAN+rVV10 is usually too narrow, so it needn't be nearer the real one than the gap without.", "r²SCAN+rVV10 can choose the wrong magnetic order, or give one to a crystal that really has none."], "caution": "Some of these results are doubtful; see the notes after them.", "structure": {"cell": {"a": 7.757, "b": 4.463, "c": 8.484, "beta": 107.36}, "sites": [["Tl", "1a", 0, 0, 0], ["Tl", "1e", 0.5, 0.5, 0], ["Ca", "1f", 0, 0.5, 0.5], ["Pa", "1g", 0.5, 0, 0.5], ["Te", "2m", 0.25, 0, 0.7176], ["Te", "2n", 0.2665, 0.5, 0.2803]], "relaxed_in": "r²SCAN+rVV10", "starting_structure": "a calculated one from the Alexandria database"}, "values": {"refractive_index_at_long_wavelengths": 3.1, "electronic_permittivity": 9.59, "refractive_index_at_589_nm": 2.97, "refractive_index_at_589_nm_by_polarisation": {"along b": 2.52, "at 29° from a": 3.1, "at 11° from c": 3.26}, "birefringence_at_long_wavelengths": 0.789, "birefringence_at_589_nm": 0.741, "abbe_number": null, "onset_of_direct_absorption_at_1_per_μm_eV": 1.14, "onset_above_band_gap_eV": 0.02, "onset_of_direct_absorption_at_10_per_μm_eV": 1.15, "direct_absorption_at_589_nm_per_μm": 0.92, "efficiency_of_an_ideal_solar_cell_0.5_μm_thick_by_direct_absorption_percent": 26.7}, "ground_state": {"method": "r²SCAN+rVV10", "program": "dft", "energy_above_hull_meV_per_atom": 22, "magnetic_order": "antiferromagnetic", "kind_of_order_is_decided_in_this_method": false}, "notes_on_the_results": {"notes": ["Spin–orbit coupling takes much of r²SCAN+rVV10's gap, so this spectrum, which lacks it, may be far from the real one.", "Every transition is moved up by 0.81 eV, which makes the least direct gap 1.14 eV, as in HSE06. The band gap in HSE06 is 1.12 eV, and without phonons nothing is absorbed between the two.", "The transition across r²SCAN+rVV10's least direct gap is forbidden or nearly so: its Kane energy 2|p|²/m is under 0.01 eV. The first transition at that point whose mean Kane energy is 1 eV or more lies 2.50 eV higher. But absorption is strong just above that gap, so the transition across the least direct gap doesn't describe the edge.", "Some polarisation reaches 1 per μm at 1.14 eV, and each has done so by 1.80 eV. But they don't all reach it at once until 2.25 eV.", "Up to 8 eV, the mean ε₂, smoothed by 0.1 eV, has peaks of 11 at 1.2 eV and 17 at 5.1 eV.", "Light of 589 nm lies above the direct gap, so the index there is the real part of a complex one, which we haven't tested and which can change fast with the wavelength. The mean index rises by 0.4497 from 656 to 486 nm, for an Abbe number of 4.4, which doesn't count, since the crystal absorbs at or near those wavelengths.", "Sunlight (AM1.5G) offers 43.9 mA/cm² above the band gap of 1.12 eV, of which a film 500 nm thick on a mirror, with no reflection at its front, absorbs 35.4. With only the radiative loss of a perfect absorber with that gap, a film's efficiency would be 26.7%. That is as uncertain as the absorption near the edge.", "The shift exceeds the gap that it corrects, so the strength of the absorption near the edge is uncertain. Where that absorption is strong, the index is uncertain too, even at long wavelengths. In a magnet one shift for all transitions is crude, and those within an ion's own shell, which colour many such crystals, are missing. With Tl and Pa, spin–orbit coupling could lower the edge by anything from almost nothing to about 1.2 eV, and no value from this spectrum is corrected for that. If p, d or f levels of Tl, Pa and Te form a band edge, spin–orbit coupling mixes them, which can brighten a weak or forbidden transition, though not one that parity forbids, and can shrink the spread between polarisations. r²SCAN+rVV10 misplaces the f levels of Pa, so the transitions from or to them are unreliable.", "The remaining notes are on the crystal's structure and ground state.", "The ground state's moments on protactinium are the spins alone, without the orbital moments that spin–orbit coupling brings. The real moments on protactinium, and their order, may be quite different, or they may vanish.", "The magnetic order is undecided, since the lowest states are too close to rank with confidence.", "In r²SCAN+rVV10, a gap as narrow as this crystal's is often half the real one, or less."]}, "run_times": {"this_property": ["HSE06 single point with band energies, 2 runs (16 atoms, 18 k-points, bands at 8 k-points, spin-polarised): 11 to 16 min each on 32 vCPUs (Intel Xeon).", "PBEsol+U single point, 2 runs (16 atoms, 6 k-points, spin-polarised): 28 s to 4.0 min each on 4 vCPUs (Intel Xeon).", "PBEsol+U search for the lowest filling of the orbitals (16 atoms, 6 k-points, spin-polarised, light settings): 9.8 min on 4 vCPUs (Intel Xeon).", "r²SCAN+rVV10 single point with independent-particle optics, 2 runs (16 atoms, 168 k-points, spin-polarised): 2.9 min (1 k-point for the optics, 56 empty bands) and 54 min (130 empty bands, k·p interpolation between the k-points) on 16 vCPUs (AMD EPYC).", "Together these used 31 vCPU-hours."]}}